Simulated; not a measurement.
{"formula": "Ca3In3Al", "space_group": "C2/m", "property": "relaxed structure and formation energy", "method": {"name": "r²SCAN", "program": "dft", "known_error": "On alloys and other crystals with few anions or none in our tests, it missed measured formation enthalpies by 0.05 eV per atom and volumes by 1.5% on average. Its competing phases and elements may have used any of our builds. Put on one zero, their energies agreed within 0.13 meV per atom in nine of ten, but about one magnetic run in fifty ended in another state."}, "notes": ["A learned potential took the relaxation's first steps, and DFT finished it. No distortion of lower symmetry was looked for, except any that an order of spins or orbitals brings, so the crystal may be unstable against one.", "The hull is built from a list of measured and predicted phases of these elements, in the same method. Most of those were relaxed by a learned potential and then loosely by DFT, which in a few left the potential's cell as it was.", "The states at the Fermi level are averaged over about 0.1 eV.", "A label such as Ca1 counts that element's sites, in the structure's order.", "The formation energy is relative to fcc Ca, tetragonal In and fcc Al.", "Our list of phases has no other structure of this formula, so none was compared."], "values": {"formation_energy_eV_per_atom": -0.496, "energy_above_hull_meV_per_atom": 44, "cohesive_energy_eV_per_atom": 2.93, "band_gap_eV": 0.0, "states_at_fermi_level_per_eV_per_atom": 0.52, "unenhanced_sommerfeld_coefficient_mJ_per_K2_per_mol_of_atoms": 1.23, "density_g_per_cm3": 4.1, "volume_Å3_per_atom": 28.46, "magnetic_order": "none", "dimensions_of_bonding": 3, "is_polar": false, "nearest_neighbours_Å": {"In–Al": 2.76, "In–In": 2.93, "Ca–In": 3.27}, "neighbours": {"Ca1": "7 In (4 at 3.30, 2 at 3.47 and 1 at 3.66 Å), 4 Al (2 at 3.30, 1 at 3.45 and 1 at 3.71 Å) and 4 Ca (1 at 3.95, 1 at 4.01 and 2 at 4.11 Å)", "Ca2": "7 In at 3.27 to 3.43 Å and 6 Ca at 3.96 to 4.14 Å", "Ca3": "6 In at 3.32 to 3.43 Å, 2 Al at 3.44 Å and 6 Ca at 3.96 to 4.13 Å", "In1": "3 Al (2 at 2.76 and 1 at 2.94 Å), 1 In at 3.02 Å and 6 Ca at 3.30 to 3.66 Å", "In2": "2 In at 2.93 and 2.96 Å (104° apart) and 7 Ca at 3.27 to 3.43 Å", "In3": "1 Al at 2.79 Å, 1 In at 2.96 Å and 7 Ca at 3.30 to 3.39 Å", "Al": "4 In (2 at 2.76, 1 at 2.79 and 1 at 2.94 Å) and 6 Ca at 3.30 to 3.71 Å"}, "lowest_mixture_of_other_formulas": [{"formula": "CaIn", "space_group": "I4/mmm", "share_of_atoms": 0.571, "formation_energy_eV_per_atom": -0.586, "structure_is_from": "the Materials Project"}, {"formula": "CaAl2", "space_group": "Fd-3m", "share_of_atoms": 0.214, "formation_energy_eV_per_atom": -0.363, "structure_is_from": "the Materials Project"}, {"formula": "CaIn2", "space_group": "P6_3/mmc", "share_of_atoms": 0.214, "formation_energy_eV_per_atom": -0.594, "structure_is_from": "the Materials Project"}], "energy_above_that_mixture_meV_per_atom": 44}, "structure": {"cell": {"a": 11.631, "b": 4.594, "c": 15.821, "beta": 109.52}, "sites": [["Ca", "4i", 0.0287, 0, 0.3839], ["Ca", "4i", 0.1055, 0, 0.9217], ["Ca", "4i", 0.2424, 0, 0.2306], ["In", "4i", 0.3623, 0, 0.4601], ["In", "4i", 0.387, 0, 0.923], ["In", "4i", 0.4695, 0, 0.7652], ["Al", "4i", 0.265, 0, 0.6094]], "relaxed_in": "r²SCAN", "before_relaxation": {"source": "a calculated one from the Alexandria database", "space_group": "C2/m", "cell": {"a": 11.657, "b": 4.611, "c": 15.856, "beta": 109.19}, "sites": [["Ca", "4i", 0.0276, 0, 0.3836], ["Ca", "4i", 0.1047, 0, 0.9209], ["Ca", "4i", 0.2421, 0, 0.2315], ["In", "4i", 0.3611, 0, 0.4607], ["In", "4i", 0.3849, 0, 0.9232], ["In", "4i", 0.4719, 0, 0.7654], ["Al", "4i", 0.2654, 0, 0.6114]]}}, "notes_on_the_results": {"notes": ["No lower state came from starting with parallel or opposed spins."]}, "run_times": {"relaxation_and_ground_state": ["The learned potential PET-MAD, first guess at the structure, which DFT may not use (14 atoms): 12 s on 4 vCPUs (AMD EPYC).", "r²SCAN single point (14 atoms, 25 k-points, spin-polarised): 28 s on 4 vCPUs (AMD EPYC).", "r²SCAN single point, 10 runs: from 8 s (14 atoms, 108 k-points, light settings) to 45 s (28 atoms, 60 k-points, spin-polarised, light settings) on 16 vCPUs (AMD EPYC), summing to 3.4 min.", "r²SCAN relaxation (14 atoms, 120 k-points, 5 steps): 18 s on 16 vCPUs (AMD EPYC).", "r²SCAN single point with band energies (14 atoms, 120 k-points, bands at 178 k-points): 30 s on 16 vCPUs (AMD EPYC).", "Together these used 70 vCPU-minutes."]}}